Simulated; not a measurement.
{"material": "LaPt₂ on 4H-SiC(0001)", "family": "contacts to silicon carbide", "design": {"semiconductor": "4H-SiC", "face": "(0001)", "contact": "LaPt2"}, "name": "LaPt₂ on 4H-SiC(0001)", "semiconductor": "4H-SiC", "semiconductor_face": "(0001)", "contact": "LaPt2", "contact_structure": "relaxed from COD 1523578", "contact_space_group": "Fd-3m", "spin": "none, so any magnetic order is left out", "terminating_element": null, "segregated_element": null, "method": "Periodic cells of alternating semiconductor and contact, each with two interfaces and its own orientation of the contact, which takes the strain. The learned potential PET-MAD chose each cell's endings and arrangement. Our DFT code then relaxed all but the semiconductor's middle in r²SCAN (PAW, 480 eV). A barrier joins r²SCAN's Fermi level to the bulk's HSE06 band edges through the electrostatic potential in that middle, with spin–orbit coupling in the valence edge. It is the named face's, and the interface energy is the mean of that face's and the opposite one's. The interface energy is against the bulk semiconductor and the strained contact, whose strain energy is the learned potential's, at the chemical potentials given, which are in the middle of any range that is left free, and against the pure element for any added atoms. That with no reservoir has each cell at the potentials that favour it least, of those that the two crystals allow. A relaxation has settled once its forces are under 0.12 eV/Å and the next step promises under 0.03 eV, or once they are under 0.35 eV/Å and two steps have gained under 0.03 eV.", "check_against_measurements": {"summary": "This method failed its comparison with measurements on such contacts. Against 8 published barriers of cleanly laid or reacted contacts on bare 6H-SiC, it was 0.39 eV off (root mean square), and 0.18 eV too high on average. Seven more, on oxygen-covered 3C-SiC, were 0.71 eV too low. Over all 15, the difference between two contacts was 0.51 eV off, which is worse than the 0.41 eV of predicting none, and had the right sign in only 12 of 23 pairs that differ by 0.2 eV or more. Most compounds, and interface energies, are unchecked. The calculated gaps are 0.11 to 0.14 eV under the measured ones in Hara's thesis (Kyoto University). So these values are this method's, and aren't known to be a real contact's.", "properties": {}}, "notes": ["with one cell, the barrier is that of the arrangement found, and another search could give a different one", "on this polar face the barrier is rough, as the potential's slope in the semiconductor's middle is followed in a straight line to the face", "every interface is clean and at 0 K; the search lets the outer 3 to 4 Å of each crystal mix, which for a reactive metal can take up most or all of the contact, as that may be only 11 Å thick", "the search is short and can miss the lowest arrangement, and the barriers have no image lowering or band bending", "the k-mesh is shifted to leave out the zone's centre, so states at a band's very edge aren't sampled; a negative barrier means that the Fermi level lies in the band, and its size is rough", "VASP supplied the band edges' small steps from the k-mesh to the true extrema, and the spin–orbit shift", "the search could add or remove outer atoms, so the element that meets the contact needn't be the one that usually ends this face"], "electron_barrier_eV": 1.84, "hole_barrier_eV": 1.3, "hse06_band_gap_eV": 3.14, "interface_energy_J_per_m2": 1.0, "interface_energy_with_no_reservoir_J_per_m2": 1.75, "values_are": "means over the cells", "cells_without_a_result": 0, "barrier_standard_error_eV": 0.27, "barrier_standard_error_is": "from the 0.27 eV by which such a contact's cells usually scatter", "chemical_potentials_against_the_elements_eV": {"Si": -0.36, "C": -0.36, "La": -1.74, "Pt": -0.87}, "cells": [{"contact_face": "(111)", "contact_strains_percent": [-3.7, -3.7], "area_angstrom2": 24.6, "formula": "C24La6Pt13Si28", "electron_barrier_eV": 1.84, "hole_barrier_eV": 1.3, "interface_energy_J_per_m2": 1.0, "rough_electron_barrier_at_the_opposite_face_eV": 0.81, "k_mesh": [6, 6, 1], "largest_force_eV_per_angstrom": 0.07, "relaxation_settled": true, "thickest_mixed_layer_angstrom": 0.0, "contact_atoms": 19, "contact_atoms_over_3.6_angstrom_from_the_semiconductors": 11, "structure_from_the_learned_potential": {"lattice_angstrom": [[0.0, 5.327, 0.0], [-4.614, -2.664, 0.0], [-1.889, -2.692, 38.279]], "species": ["La", "Pt", "La", "Pt", "Pt", "Si", "Si", "Si", "C", "C", "C", "Si", "Si", "Si", "C", "C", "C", "Si", "Si", "Si", "C", "C", "C", "Si", "Si", "Si", "C", "C", "C", "Si", "Si", "Si", "C", "C", "C", "Si", "Si", "Si", "C", "C", "C", "Si", "Si", "Si", "C", "C", "C", "Si", "Si", "Si", "C", "C", "C", "Si", "Si", "Si", "Si", "Pt", "Pt", "La", "Pt", "La", "Pt", "Pt", "Pt", "La", "Pt", "La", "Pt", "Pt", "Pt"], "cartesian_positions_angstrom": [[-3.093, -0.016, -14.443], [-1.564, 2.642, -13.925], [-0.005, 5.323, -12.402], [-3.08, 0.002, -11.134], [-1.537, 2.665, -11.206], [-0.021, 1.574, -9.745], [-1.358, 4.518, -9.742], [-3.23, 1.893, -9.741], [-1.532, 4.438, -7.875], [-3.08, 1.778, -7.874], [-4.617, -0.896, -7.876], [-4.612, 0.882, -7.239], [-1.541, 0.886, -7.238], [-3.074, 3.552, -7.238], [-1.539, 0.889, -5.353], [-3.074, -1.776, -5.353], [-4.614, 0.885, -5.354], [-4.613, -0.889, -4.717], [-1.538, 4.439, -4.717], [-3.077, 1.775, -4.717], [-4.614, -0.888, -2.836], [-1.538, 4.44, -2.836], [-3.076, 1.776, -2.836], [-3.076, 0.0, -2.205], [0.0, 0.0, -2.205], [-1.538, 2.664, -2.205], [-3.076, 0.0, -0.312], [0.0, 0.0, -0.312], [-1.538, 2.664, -0.312], [-4.614, -0.888, 0.312], [-1.538, 4.44, 0.312], [-3.076, 1.776, 0.312], [-4.614, -0.888, 2.199], [-1.538, 4.44, 2.199], [-3.076, 1.776, 2.199], [-1.538, 0.888, 2.83], [-3.076, -1.776, 2.83], [-4.614, 0.888, 2.83], [-1.538, 0.887, 4.726], [-3.078, -1.772, 4.726], [-4.612, 0.891, 4.726], [-4.618, -0.884, 5.351], [-1.537, 4.436, 5.352], [-3.072, 1.78, 5.35], [-3.067, 1.782, 7.239], [-1.537, 4.432, 7.242], [-0.007, 1.781, 7.241], [-3.076, 0.002, 7.854], [-4.611, 2.665, 7.856], [-1.538, 2.664, 7.905], [-3.078, 0.002, 9.726], [-4.613, 2.667, 9.731], [-1.546, 2.661, 9.857], [-1.537, -0.85, 10.392], [-3.115, 1.75, 10.423], [-4.579, -0.896, 10.425], [-1.69, 0.029, 12.667], [-3.764, 1.407, 12.698], [-4.226, -1.268, 12.74], [-1.799, 2.691, 14.232], [-0.446, -0.075, 14.995], [-3.416, -0.032, 15.721], [-3.418, 2.624, 17.299], [-1.114, 3.954, 17.39], [-1.116, 1.293, 17.362], [-3.444, -0.048, 19.11], [-1.921, 2.612, 19.689], [-0.374, -0.048, 20.38], [-0.375, 2.614, 22.042], [-2.674, 1.284, 22.042], [-2.675, -1.386, 22.047]]}, "structure_relaxed_in_r2scan": {"lattice_angstrom": [[0.0, 5.327, 0.0], [-4.614, -2.664, 0.0], [-1.895, -2.703, 38.23]], "species": ["La", "Pt", "La", "Pt", "Pt", "Si", "Si", "Si", "C", "C", "C", "Si", "Si", "Si", "C", "C", "C", "Si", "Si", "Si", "C", "C", "C", "Si", "Si", "Si", "C", "C", "C", "Si", "Si", "Si", "C", "C", "C", "Si", "Si", "Si", "C", "C", "C", "Si", "Si", "Si", "C", "C", "C", "Si", "Si", "Si", "C", "C", "C", "Si", "Si", "Si", "Si", "Pt", "Pt", "La", "Pt", "La", "Pt", "Pt", "Pt", "La", "Pt", "La", "Pt", "Pt", "Pt"], "cartesian_positions_angstrom": [[-3.09, -0.005, -14.464], [-1.548, 2.651, -13.874], [-0.0, 5.321, -12.501], [-3.091, 0.0, -11.133], [-1.532, 2.674, -11.202], [-0.033, 1.573, -9.748], [-1.378, 4.528, -9.747], [-3.21, 1.891, -9.752], [-1.53, 4.44, -7.871], [-3.083, 1.783, -7.873], [-4.62, -0.899, -7.872], [-4.614, 0.882, -7.245], [-1.545, 0.889, -7.241], [-3.074, 3.554, -7.243], [-1.541, 0.888, -5.348], [-3.074, -1.775, -5.35], [-4.613, 0.885, -5.351], [-4.614, -0.888, -4.722], [-1.538, 4.439, -4.722], [-3.076, 1.775, -4.721], [-4.614, -0.888, -2.836], [-1.538, 4.44, -2.836], [-3.076, 1.776, -2.836], [-3.076, 0.0, -2.205], [0.0, 0.0, -2.205], [-1.538, 2.664, -2.205], [-3.076, 0.0, -0.312], [0.0, 0.0, -0.312], [-1.538, 2.664, -0.312], [-4.614, -0.888, 0.312], [-1.538, 4.44, 0.312], [-3.076, 1.776, 0.312], [-4.614, -0.888, 2.199], [-1.538, 4.44, 2.199], [-3.076, 1.776, 2.199], [-1.538, 0.888, 2.83], [-3.076, -1.776, 2.83], [-4.614, 0.888, 2.83], [-1.538, 0.886, 4.719], [-3.078, -1.775, 4.72], [-4.612, 0.89, 4.72], [-4.618, -0.885, 5.351], [-1.538, 4.436, 5.351], [-3.071, 1.778, 5.351], [-3.067, 1.78, 7.233], [-1.535, 4.434, 7.233], [-0.005, 1.782, 7.234], [-3.074, 0.002, 7.857], [-4.609, 2.667, 7.855], [-1.537, 2.666, 7.904], [-3.075, 0.008, 9.726], [-4.608, 2.676, 9.725], [-1.537, 2.671, 9.85], [-1.532, -0.842, 10.384], [-3.108, 1.762, 10.423], [-4.576, -0.892, 10.437], [-1.675, -0.001, 12.664], [-3.76, 1.392, 12.698], [-4.234, -1.27, 12.77], [-1.783, 2.679, 14.208], [-0.393, -0.089, 15.046], [-3.412, -0.064, 15.698], [-3.448, 2.612, 17.343], [-1.149, 3.955, 17.398], [-1.142, 1.295, 17.371], [-3.458, -0.039, 19.105], [-1.931, 2.606, 19.704], [-0.387, -0.045, 20.366], [-0.387, 2.625, 22.043], [-2.686, 1.304, 22.064], [-2.683, -1.368, 22.025]]}}], "notes_on_the_results": {"notes": ["the search could add or remove atoms at the chemical potentials given, as if from a reservoir, and the interface energy includes what that gained; had the two crystals been their only source, with pure elements left over, the same cells would give 1.75 J/m², or less if those elements reacted in turn"]}, "run_times": ["structure search with the learned potential PET-MAD (71 atoms): 420 s on 16 vCPUs (AMD EPYC).", "r²SCAN relaxation in our DFT code (71 atoms): 69 s on 16 vCPUs (AMD EPYC).", "r²SCAN single point in our DFT code (71 atoms): 129 s on 16 vCPUs (AMD EPYC)."]}